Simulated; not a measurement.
{"material": "amorphous Ca₀.₈Hf₀.₂O₁.₂ on SiGe₃", "family": "amorphous insulators on silicon, germanium and other cubic channels", "design": {"channel": "SiGe3", "host": "Ca", "guest": "Hf", "share": 0.2, "nitrogen": 0}, "what": "one periodic stack of amorphous Ca₀.₈Hf₀.₂O₁.₂ and SiGe₃(001), with two interfaces", "formula": "Ca48Hf12Ge64O88Si24", "method": "A stack is periodic, with two abrupt interfaces on SiGe₃(001), and has no native oxide, interlayer, hydrogen or fixed charge. The insulator has just enough extra anions to take the electrons of the faces' cut bonds. The channel is an unstrained, ordered cell of eight atoms, and not a random alloy. The insulator was melted and quenched between the faces by the learned potential PET-MAD, with every mass set to 25 u, under restraints that keep the channel whole, its back bonds free of anions, the anions apart and the film unpolarised. Then r²SCAN relaxed it for up to about eight steps at one k-point, with the channel's inner planes held, and lined up the two sides by the potentials at their atoms. The insulator's edges are medians over 6 cells of the glass alone, which PET-MAD quenched and r²SCAN relaxed. They are from PBE0 with 1/ε∞ of exact exchange, in one snapshot of PET-MAD's zero-point and 300 K vibrations. The channel's edges are HSE06's at r²SCAN's lattice, with the valence edge raised as spin–orbit coupling raises r²SCAN's. The code is our DFT code, but for the channel's lattice and spin–orbit shift and the glass's ε∞, which are VASP's.", "check_against_measurements": {"summary": "This method failed its check, against internal photoemission from one group on 12 channels and photoemission from seven groups on silicon. Between channels, a change in the insulator's conduction edge over the channel's valence edge was 0.68 eV off (root mean square), where 0.5 was allowed and predicting no change gives 0.70. A change of insulator was 0.69 eV off for electrons, against 0.64, and 0.87 for holes, against 0.92. Without silica, both were about twice as far off as predicting no change. Against internal photoemission, the conduction edges of insulators other than silica lay 0.5 eV too low on silicon, on average, and 0.5 eV too high on germanium. Barriers for holes were 0.7 eV too high on average, and Al₂O₃'s and HfO₂'s on silicon 0.9 to 2.3 eV too high. Nine of the alloy channels weren't compared, SiGe among them. The channel's gap, which the barrier for electrons subtracts, is unchecked, as are the density, the permittivity and the bonds.", "properties": {}}, "caveats": ["The potential feels no long-range field, and it sets where the ions near the interface end up, and so the interface's dipole. Melting eight pairs again in r²SCAN moved their mean barriers by up to 0.7 eV, and the standard errors leave that out.", "A stack has a gap if r²SCAN gives it over 0.3 eV at its one k-point. The others are averaged in, and the mean is unsound if they are the majority.", "By our own rule, a cell is partly crystallised if its cations' strongest Bragg peak is over half a perfect crystal's. Glassy ones have 0.15 to 0.4 of it, and some lie between.", "The hybrid's gaps of these glasses can miss those of real films by about 2 eV either way. Silica's is 9.9 eV against a measured 8.9 (Afanas'ev and Stesmans, 2000)."], "this_stack": {"electron_barrier_ev": 2.565, "hole_barrier_ev": 1.842, "r2scan_gap_at_one_k_point_ev": 1.006}, "mean_of_all_stacks": {"electron_barrier_ev": 2.04, "hole_barrier_ev": 2.367, "percent_with_a_gap": 100.0}, "partly_crystallised": false, "strongest_bragg_peak_of_the_cations": 0.355, "mean_atom_of_the_channel_faces": {"bonds_to_insulator_anions": 2.062, "bonds_to_insulator_cations": 0.0, "bonds_along_the_face": 0.0, "share_with_under_four_bonds": 0.0}, "largest_force_left_ev_angstrom": 0.189, "quench_ps": 13.8, "structure_from_learned_potential": {"lattice_angstrom": [[11.229, 0.0, 0.0], [0.0, 11.229, 0.0], [0.0, 0.0, 35.444]], "sites_fractional": [["Ge", 0.9911, 0.987, 0.3882], ["Ge", 0.2578, 0.2796, 0.395], ["Ge", 0.0143, 0.5232, 0.3899], ["Ge", 0.2192, 0.7485, 0.4096], ["Ge", 0.5152, 0.0004, 0.3988], ["Ge", 0.7151, 0.2237, 0.398], ["Ge", 0.4842, 0.4909, 0.392], ["Ge", 0.7705, 0.7744, 0.396], ["Ge", 0.3704, 0.1189, 0.3602], ["Ge", 0.3631, 0.6384, 0.3577], ["Ge", 0.8642, 0.1269, 0.3552], ["Ge", 0.8684, 0.6311, 0.3537], ["Si", 0.1295, 0.3855, 0.3519], ["Si", 0.1341, 0.8679, 0.3555], ["Si", 0.6221, 0.3709, 0.356], ["Si", 0.6291, 0.8786, 0.3557], ["Si", 0.2497, 0.9978, 0.3181], ["Si", 0.2557, 0.5065, 0.3158], ["Si", 0.7474, 0.9996, 0.3162], ["Si", 0.7468, 0.4958, 0.3176], ["Ge", 0.9998, 0.2528, 0.3175], ["Ge", 0.0032, 0.7523, 0.3161], ["Ge", 0.4964, 0.2466, 0.318], ["Ge", 0.5011, 0.7506, 0.3181], ["Ge", 0.1264, 0.1236, 0.2772], ["Ge", 0.3736, 0.3764, 0.2772], ["Ge", 0.1264, 0.6236, 0.2772], ["Ge", 0.3736, 0.8764, 0.2772], ["Ge", 0.6264, 0.1236, 0.2772], ["Ge", 0.8736, 0.3764, 0.2772], ["Ge", 0.6264, 0.6236, 0.2772], ["Ge", 0.8736, 0.8764, 0.2772], ["Ge", 0.0014, 0.9986, 0.2367], ["Ge", 0.2486, 0.2514, 0.2367], ["Ge", 0.0014, 0.4986, 0.2367], ["Ge", 0.2486, 0.7514, 0.2367], ["Ge", 0.5014, 0.9986, 0.2367], ["Ge", 0.7486, 0.2514, 0.2367], ["Ge", 0.5014, 0.4986, 0.2367], ["Ge", 0.7486, 0.7514, 0.2367], ["Ge", 0.3736, 0.1236, 0.1971], ["Ge", 0.3736, 0.6236, 0.1971], ["Ge", 0.8736, 0.1236, 0.1971], ["Ge", 0.8736, 0.6236, 0.1971], ["Si", 0.1264, 0.3764, 0.1971], ["Si", 0.1264, 0.8764, 0.1971], ["Si", 0.6264, 0.3764, 0.1971], ["Si", 0.6264, 0.8764, 0.1971], ["Si", 0.2486, 0.9986, 0.1584], ["Si", 0.2486, 0.4986, 0.1584], ["Si", 0.7486, 0.9986, 0.1584], ["Si", 0.7486, 0.4986, 0.1584], ["Ge", 0.0014, 0.2514, 0.1584], ["Ge", 0.0014, 0.7514, 0.1584], ["Ge", 0.5014, 0.2514, 0.1584], ["Ge", 0.5014, 0.7514, 0.1584], ["Ge", 0.1264, 0.1236, 0.1188], ["Ge", 0.3736, 0.3764, 0.1188], ["Ge", 0.1264, 0.6236, 0.1188], ["Ge", 0.3736, 0.8764, 0.1188], ["Ge", 0.6264, 0.1236, 0.1188], ["Ge", 0.8736, 0.3764, 0.1188], ["Ge", 0.6264, 0.6236, 0.1188], ["Ge", 0.8736, 0.8764, 0.1188], ["Ge", 0.0013, 0.995, 0.0772], ["Ge", 0.2499, 0.2558, 0.0769], ["Ge", 0.0003, 0.4983, 0.0775], ["Ge", 0.2511, 0.7549, 0.0771], ["Ge", 0.4976, 0.0026, 0.0773], ["Ge", 0.7548, 0.2495, 0.077], ["Ge", 0.5036, 0.4972, 0.0778], ["Ge", 0.7539, 0.7511, 0.0765], ["Ge", 0.3738, 0.1309, 0.0357], ["Ge", 0.3744, 0.621, 0.039], ["Ge", 0.8758, 0.1156, 0.0363], ["Ge", 0.8818, 0.6223, 0.0355], ["Si", 0.1283, 0.3831, 0.0372], ["Si", 0.1333, 0.8844, 0.0362], ["Si", 0.6407, 0.3857, 0.0382], ["Si", 0.6278, 0.8823, 0.039], ["Si", 0.2271, 0.0319, 0.9964], ["Si", 0.236, 0.5214, 0.9985], ["Si", 0.7289, 0.014, 0.9968], ["Si", 0.7344, 0.5275, 0.9952], ["Ge", 0.0171, 0.2371, 0.0005], ["Ge", 0.0343, 0.7331, 0.9976], ["Ge", 0.5289, 0.2492, 0.0002], ["Ge", 0.5169, 0.7385, 0.0015], ["O", 0.1874, 0.2817, 0.4405], ["Ca", 0.3244, 0.9924, 0.6428], ["Ca", 0.8689, 0.5465, 0.8711], ["O", 0.6525, 0.8257, 0.7712], ["Ca", 0.9375, 0.0332, 0.6506], ["Hf", 0.7648, 0.991, 0.8917], ["O", 0.1007, 0.6965, 0.752], ["O", 0.4073, 0.7151, 0.5215], ["Ca", 0.8045, 0.1822, 0.722], ["O", 0.5496, 0.5295, 0.4353], ["O", 0.6616, 0.7186, 0.6673], ["O", 0.3255, 0.1036, 0.6989], ["O", 0.3996, 0.1995, 0.8073], ["O", 0.2315, 0.6094, 0.8152], ["Ca", 0.7371, 0.5367, 0.7862], ["Hf", 0.2403, 0.7621, 0.7204], ["O", 0.3019, 0.0166, 0.8474], ["O", 0.8379, 0.9938, 0.7523], ["Ca", 0.4821, 0.7474, 0.644], ["Hf", 0.1587, 0.0675, 0.7159], ["O", 0.8905, 0.8753, 0.4092], ["O", 0.1879, 0.3145, 0.889], ["Ca", 0.5035, 0.7207, 0.4611], ["O", 0.937, 0.554, 0.8029], ["O", 0.3283, 0.6051, 0.7204], ["O", 0.2243, 0.343, 0.6585], ["Hf", 0.7925, 0.723, 0.6254], ["Hf", 0.6875, 0.9928, 0.7836], ["Ca", 0.3237, 0.6681, 0.9282], ["O", 0.8858, 0.8318, 0.6615], ["Ca", 0.0733, 0.775, 0.6456], ["O", 0.2839, 0.1158, 0.5097], ["O", 0.0805, 0.031, 0.8948], ["O", 0.9738, 0.7705, 0.9539], ["O", 0.1171, 0.238, 0.5606], ["O", 0.8195, 0.8206, 0.8893], ["Hf", 0.2479, 0.9999, 0.901], ["Ca", 0.7487, 0.4983, 0.4391], ["Ca", 0.6623, 0.0458, 0.489], ["Ca", 0.4123, 0.2672, 0.6646], ["O", 0.1661, 0.3826, 0.8146], ["O", 0.0621, 0.8345, 0.8262], ["Ca", 0.8947, 0.8741, 0.554], ["O", 0.8335, 0.377, 0.6964], ["Ca", 0.8001, 0.2258, 0.8412], ["Ca", 0.7448, 0.2878, 0.9441], ["O", 0.2851, 0.767, 0.6631], ["Ca", 0.779, 0.7481, 0.9464], ["O", 0.3448, 0.1845, 0.6098], ["O", 0.8242, 0.9588, 0.4991], ["O", 0.7761, 0.4942, 0.9531], ["O", 0.0155, 0.1539, 0.7002], ["O", 0.3493, 0.843, 0.7545], ["Ca", 0.7694, 0.8137, 0.7154], ["O", 0.4637, 0.9343, 0.4407], ["Ca", 0.9809, 0.9057, 0.4694], ["Ca", 0.6919, 0.5212, 0.6865], ["O", 0.5298, 0.4911, 0.7815], ["O", 0.3726, 0.3847, 0.409], ["O", 0.341, 0.5115, 0.8841], ["O", 0.9438, 0.2836, 0.9602], ["O", 0.6926, 0.2642, 0.5819], ["O", 0.4789, 0.7833, 0.9553], ["Ca", 0.2528, 0.4799, 0.7651], ["Ca", 0.2176, 0.739, 0.5008], ["O", 0.9427, 0.3717, 0.858], ["Hf", 0.0697, 0.6716, 0.8082], ["Ca", 0.5011, 0.991, 0.9451], ["Ca", 0.404, 0.0446, 0.7634], ["O", 0.7816, 0.6262, 0.7327], ["O", 0.4688, 0.7187, 0.8277], ["O", 0.7829, 0.5404, 0.6218], ["O", 0.7217, 0.7064, 0.4374], ["Ca", 0.0028, 0.5234, 0.6083], ["Hf", 0.9798, 0.3636, 0.7975], ["O", 0.1728, 0.8511, 0.4454], ["O", 0.8167, 0.1563, 0.9017], ["O", 0.1801, 0.0602, 0.7697], ["O", 0.3237, 0.6781, 0.4409], ["Hf", 0.3562, 0.5618, 0.5567], ["O", 0.534, 0.306, 0.9543], ["Ca", 0.0357, 0.8142, 0.8917], ["Ca", 0.2629, 0.0369, 0.4557], ["Ca", 0.4991, 0.1982, 0.5658], ["O", 0.1567, 0.6348, 0.9818], ["Ca", 0.491, 0.6918, 0.7651], ["O", 0.9541, 0.7154, 0.5969], ["O", 0.2214, 0.5554, 0.5924], ["Ca", 0.9642, 0.5706, 0.7235], ["O", 0.7734, 0.283, 0.4401], ["Hf", 0.4771, 0.1059, 0.8516], ["O", 0.6348, 0.1229, 0.9849], ["Ca", 0.029, 0.3492, 0.6867], ["O", 0.4815, 0.628, 0.5927], ["O", 0.1159, 0.6201, 0.4146], ["O", 0.4277, 0.3983, 0.5536], ["O", 0.7466, 0.9494, 0.9557], ["O", 0.7597, 0.1158, 0.6611], ["Ca", 0.6027, 0.461, 0.5955], ["O", 0.0658, 0.5803, 0.6666], ["O", 0.3071, 0.4733, 0.963], ["O", 0.394, 0.1218, 0.9053], ["O", 0.8898, 0.0377, 0.5881], ["O", 0.0635, 0.4096, 0.7479], ["Ca", 0.2602, 0.5464, 0.6559], ["O", 0.1331, 0.1345, 0.9822], ["Ca", 0.5278, 0.839, 0.5614], ["O", 0.5642, 0.3905, 0.6531], ["O", 0.6198, 0.1099, 0.4183], ["O", 0.0633, 0.6108, 0.8697], ["Ca", 0.2476, 0.494, 0.4498], ["O", 0.645, 0.6432, 0.9888], ["Ca", 0.2023, 0.1834, 0.8226], ["O", 0.2427, 0.5199, 0.5098], ["O", 0.8001, 0.3369, 0.7864], ["O", 0.9472, 0.4519, 0.4287], ["Ca", 0.1612, 0.0368, 0.5525], ["O", 0.2489, 0.8243, 0.895], ["O", 0.7834, 0.0109, 0.8339], ["Ca", 0.0151, 0.2256, 0.9029], ["O", 0.1312, 0.9039, 0.699], ["O", 0.7166, 0.8194, 0.5859], ["Ca", 0.9872, 0.9982, 0.796], ["O", 0.2933, 0.9779, 0.9599], ["O", 0.0873, 0.8793, 0.5228], ["Ca", 0.7588, 0.3034, 0.6426], ["Ca", 0.6852, 0.0232, 0.6059], ["O", 0.5284, 0.9831, 0.8143], ["O", 0.9898, 0.3072, 0.6226], ["O", 0.4863, 0.9234, 0.6171], ["Ca", 0.5706, 0.2946, 0.7875], ["O", 0.0416, 0.0641, 0.4291], ["O", 0.6943, 0.5961, 0.8471], ["Ca", 0.6395, 0.7899, 0.8422], ["Ca", 0.3606, 0.3305, 0.9213], ["Ca", 0.3062, 0.821, 0.8286], ["O", 0.614, 0.1241, 0.7535], ["Hf", 0.1649, 0.2338, 0.6158], ["Ca", 0.501, 0.5355, 0.8431], ["O", 0.5927, 0.9799, 0.8886], ["O", 0.6001, 0.2345, 0.8486], ["Hf", 0.1812, 0.4719, 0.8626], ["O", 0.9957, 0.19, 0.8102], ["Ca", 0.9812, 0.2555, 0.4385], ["Ca", 0.8962, 0.2191, 0.5716], ["O", 0.5773, 0.03, 0.5433], ["O", 0.1383, 0.0607, 0.6243], ["Ca", 0.2587, 0.3083, 0.5229]]}, "structure_after_r2scan": {"lattice_angstrom": [[11.229, 0.0, 0.0], [0.0, 11.229, 0.0], [0.0, 0.0, 35.444]], "sites_fractional": [["Ge", 0.9846, 0.9913, 0.3902], ["Ge", 0.2599, 0.2811, 0.3963], ["Ge", 0.0135, 0.5255, 0.3925], ["Ge", 0.2171, 0.7529, 0.41], ["Ge", 0.5214, 0.0056, 0.3979], ["Ge", 0.7162, 0.2296, 0.3973], ["Ge", 0.4827, 0.4909, 0.3919], ["Ge", 0.7706, 0.7802, 0.3994], ["Ge", 0.3696, 0.1202, 0.3607], ["Ge", 0.3608, 0.6402, 0.3586], ["Ge", 0.8627, 0.1288, 0.3553], ["Ge", 0.8653, 0.631, 0.3561], ["Si", 0.1296, 0.388, 0.3536], ["Si", 0.1277, 0.8727, 0.3574], ["Si", 0.6182, 0.3716, 0.3556], ["Si", 0.6316, 0.8789, 0.3561], ["Si", 0.2475, 0.9971, 0.3184], ["Si", 0.2565, 0.507, 0.316], ["Si", 0.7483, 0.9999, 0.3159], ["Si", 0.7462, 0.496, 0.3176], ["Ge", 0.0009, 0.2541, 0.3177], ["Ge", 0.0021, 0.7517, 0.3171], ["Ge", 0.4952, 0.2459, 0.3174], ["Ge", 0.5012, 0.7497, 0.3182], ["Ge", 0.1264, 0.1236, 0.2772], ["Ge", 0.3736, 0.3764, 0.2772], ["Ge", 0.1264, 0.6236, 0.2772], ["Ge", 0.3736, 0.8764, 0.2772], ["Ge", 0.6264, 0.1236, 0.2772], ["Ge", 0.8736, 0.3764, 0.2772], ["Ge", 0.6264, 0.6236, 0.2772], ["Ge", 0.8736, 0.8764, 0.2772], ["Ge", 0.0014, 0.9986, 0.2367], ["Ge", 0.2486, 0.2514, 0.2367], ["Ge", 0.0014, 0.4986, 0.2367], ["Ge", 0.2486, 0.7514, 0.2367], ["Ge", 0.5014, 0.9986, 0.2367], ["Ge", 0.7486, 0.2514, 0.2367], ["Ge", 0.5014, 0.4986, 0.2367], ["Ge", 0.7486, 0.7514, 0.2367], ["Ge", 0.3736, 0.1236, 0.1971], ["Ge", 0.3736, 0.6236, 0.1971], ["Ge", 0.8736, 0.1236, 0.1971], ["Ge", 0.8736, 0.6236, 0.1971], ["Si", 0.1264, 0.3764, 0.1971], ["Si", 0.1264, 0.8764, 0.1971], ["Si", 0.6264, 0.3764, 0.1971], ["Si", 0.6264, 0.8764, 0.1971], ["Si", 0.2486, 0.9986, 0.1584], ["Si", 0.2486, 0.4986, 0.1584], ["Si", 0.7486, 0.9986, 0.1584], ["Si", 0.7486, 0.4986, 0.1584], ["Ge", 0.0014, 0.2514, 0.1584], ["Ge", 0.0014, 0.7514, 0.1584], ["Ge", 0.5014, 0.2514, 0.1584], ["Ge", 0.5014, 0.7514, 0.1584], ["Ge", 0.1264, 0.1236, 0.1188], ["Ge", 0.3736, 0.3764, 0.1188], ["Ge", 0.1264, 0.6236, 0.1188], ["Ge", 0.3736, 0.8764, 0.1188], ["Ge", 0.6264, 0.1236, 0.1188], ["Ge", 0.8736, 0.3764, 0.1188], ["Ge", 0.6264, 0.6236, 0.1188], ["Ge", 0.8736, 0.8764, 0.1188], ["Ge", 0.0007, 0.9942, 0.0777], ["Ge", 0.2482, 0.2545, 0.0772], ["Ge", 0.0, 0.497, 0.0778], ["Ge", 0.2507, 0.7538, 0.0779], ["Ge", 0.4972, 0.0018, 0.0779], ["Ge", 0.7544, 0.2471, 0.0775], ["Ge", 0.5027, 0.4967, 0.0788], ["Ge", 0.7531, 0.7492, 0.0773], ["Ge", 0.369, 0.1253, 0.0362], ["Ge", 0.3701, 0.6169, 0.0402], ["Ge", 0.8701, 0.1096, 0.0365], ["Ge", 0.8764, 0.6181, 0.036], ["Si", 0.1225, 0.377, 0.037], ["Si", 0.1299, 0.8794, 0.0369], ["Si", 0.6343, 0.3794, 0.0393], ["Si", 0.6228, 0.876, 0.0402], ["Si", 0.2213, 0.0266, 0.9971], ["Si", 0.2322, 0.5165, 0.0], ["Si", 0.7204, 0.0059, 0.9976], ["Si", 0.7255, 0.52, 0.9969], ["Ge", 0.0078, 0.2316, 0.0001], ["Ge", 0.0293, 0.7294, 0.9984], ["Ge", 0.5233, 0.2419, 0.0011], ["Ge", 0.5105, 0.7339, 0.0025], ["O", 0.1923, 0.2732, 0.4422], ["Ca", 0.3127, 0.9523, 0.6407], ["Ca", 0.8534, 0.5268, 0.8688], ["O", 0.6326, 0.7941, 0.7704], ["Ca", 0.91, 0.9947, 0.6551], ["Hf", 0.7482, 0.9725, 0.89], ["O", 0.0861, 0.6663, 0.7511], ["O", 0.3971, 0.6943, 0.5204], ["Ca", 0.7805, 0.1557, 0.7203], ["O", 0.5566, 0.5359, 0.4332], ["O", 0.6445, 0.6837, 0.6631], ["O", 0.3205, 0.0691, 0.694], ["O", 0.3832, 0.1742, 0.8029], ["O", 0.2152, 0.5886, 0.8148], ["Ca", 0.7199, 0.515, 0.7851], ["Hf", 0.225, 0.7347, 0.7198], ["O", 0.2812, 0.0007, 0.8459], ["O", 0.8155, 0.961, 0.7495], ["Ca", 0.4653, 0.7097, 0.6411], ["Hf", 0.1443, 0.0399, 0.7066], ["O", 0.8859, 0.8841, 0.4148], ["O", 0.1619, 0.3189, 0.8962], ["Ca", 0.4975, 0.7173, 0.4603], ["O", 0.9207, 0.5324, 0.8022], ["O", 0.3098, 0.5761, 0.7202], ["O", 0.2099, 0.3043, 0.6539], ["Hf", 0.7785, 0.6882, 0.6226], ["Hf", 0.6689, 0.9623, 0.7818], ["Ca", 0.3203, 0.655, 0.927], ["O", 0.8685, 0.7899, 0.6614], ["Ca", 0.0574, 0.7394, 0.6459], ["O", 0.314, 0.1115, 0.509], ["O", 0.0677, 0.0148, 0.8968], ["O", 0.9698, 0.7642, 0.9545], ["O", 0.1044, 0.1919, 0.5566], ["O", 0.8088, 0.8042, 0.8908], ["Hf", 0.235, 0.9848, 0.9003], ["Ca", 0.7541, 0.5058, 0.4388], ["Ca", 0.6724, 0.0241, 0.4871], ["Ca", 0.3997, 0.2261, 0.6562], ["O", 0.1474, 0.3581, 0.8168], ["O", 0.0474, 0.8166, 0.8234], ["Ca", 0.903, 0.8525, 0.5576], ["O", 0.8155, 0.3418, 0.6922], ["Ca", 0.7787, 0.2005, 0.8386], ["Ca", 0.7333, 0.2781, 0.9418], ["O", 0.2703, 0.7392, 0.6624], ["Ca", 0.7754, 0.7377, 0.9479], ["O", 0.3165, 0.1311, 0.6009], ["O", 0.8557, 0.0192, 0.507], ["O", 0.7651, 0.482, 0.9552], ["O", 0.9914, 0.1244, 0.7021], ["O", 0.3318, 0.8145, 0.7547], ["Ca", 0.7434, 0.7786, 0.713], ["O", 0.4707, 0.9351, 0.4392], ["Ca", 0.9925, 0.9267, 0.4736], ["Ca", 0.6771, 0.4842, 0.6825], ["O", 0.5145, 0.4674, 0.7815], ["O", 0.3722, 0.3874, 0.4114], ["O", 0.3305, 0.494, 0.8844], ["O", 0.9305, 0.2673, 0.9595], ["O", 0.6723, 0.2172, 0.5775], ["O", 0.4684, 0.7763, 0.9568], ["Ca", 0.2305, 0.4557, 0.7652], ["Ca", 0.2121, 0.7264, 0.4993], ["O", 0.9124, 0.3457, 0.8567], ["Hf", 0.0534, 0.6512, 0.8073], ["Ca", 0.4895, 0.986, 0.9443], ["Ca", 0.3888, 0.0192, 0.7578], ["O", 0.7617, 0.5921, 0.7298], ["O", 0.4509, 0.6931, 0.8284], ["O", 0.7697, 0.5059, 0.6178], ["O", 0.7196, 0.7204, 0.4421], ["Ca", 0.9865, 0.4889, 0.6068], ["Hf", 0.9608, 0.3385, 0.7972], ["O", 0.181, 0.86, 0.4465], ["O", 0.7978, 0.1379, 0.9007], ["O", 0.1702, 0.0406, 0.7613], ["O", 0.317, 0.6744, 0.4414], ["Hf", 0.3446, 0.539, 0.5552], ["O", 0.5212, 0.292, 0.9548], ["Ca", 0.0227, 0.8007, 0.89], ["Ca", 0.2847, 0.0374, 0.4537], ["Ca", 0.4761, 0.1535, 0.5549], ["O", 0.1497, 0.628, 0.9844], ["Ca", 0.4711, 0.6623, 0.7653], ["O", 0.9449, 0.6846, 0.5959], ["O", 0.2153, 0.5318, 0.5924], ["Ca", 0.9471, 0.5439, 0.7226], ["O", 0.7775, 0.2958, 0.4377], ["Hf", 0.4579, 0.0866, 0.8483], ["O", 0.6272, 0.1152, 0.9866], ["Ca", 0.01, 0.3173, 0.6858], ["O", 0.4783, 0.5971, 0.589], ["O", 0.1059, 0.6331, 0.4164], ["O", 0.4106, 0.3731, 0.5513], ["O", 0.7366, 0.9387, 0.9572], ["O", 0.7336, 0.0828, 0.6609], ["Ca", 0.586, 0.4201, 0.5916], ["O", 0.0497, 0.5421, 0.6657], ["O", 0.3055, 0.4703, 0.9647], ["O", 0.3794, 0.1092, 0.9031], ["O", 0.8726, 0.0019, 0.5938], ["O", 0.0456, 0.3825, 0.7475], ["Ca", 0.2435, 0.5109, 0.656], ["O", 0.1272, 0.13, 0.9847], ["Ca", 0.5253, 0.8013, 0.5593], ["O", 0.5483, 0.3552, 0.6494], ["O", 0.6256, 0.1127, 0.4187], ["O", 0.0473, 0.5945, 0.8689], ["Ca", 0.2318, 0.4913, 0.4486], ["O", 0.638, 0.6368, 0.9906], ["Ca", 0.1861, 0.1553, 0.8142], ["O", 0.2274, 0.5048, 0.5088], ["O", 0.7831, 0.3147, 0.7844], ["O", 0.96, 0.4558, 0.4338], ["Ca", 0.2027, 0.0171, 0.5501], ["O", 0.2368, 0.8092, 0.8953], ["O", 0.7607, 0.9859, 0.8326], ["Ca", 0.9974, 0.2092, 0.9006], ["O", 0.1091, 0.8705, 0.6998], ["O", 0.7144, 0.7889, 0.582], ["Ca", 0.9786, 0.9746, 0.7865], ["O", 0.2836, 0.973, 0.96], ["O", 0.0934, 0.8682, 0.5256], ["Ca", 0.7541, 0.2641, 0.6367], ["Ca", 0.6682, 0.9947, 0.6042], ["O", 0.5088, 0.9562, 0.8135], ["O", 0.9734, 0.2755, 0.6187], ["O", 0.4739, 0.8868, 0.6137], ["Ca", 0.5523, 0.2715, 0.7841], ["O", 0.0408, 0.0703, 0.4296], ["O", 0.6784, 0.5766, 0.8468], ["Ca", 0.6189, 0.7693, 0.8422], ["Ca", 0.3428, 0.3194, 0.9227], ["Ca", 0.2937, 0.8035, 0.8266], ["O", 0.5967, 0.0957, 0.7528], ["Hf", 0.1385, 0.1962, 0.6141], ["Ca", 0.4897, 0.5098, 0.8433], ["O", 0.5763, 0.9597, 0.8885], ["O", 0.5797, 0.2159, 0.8457], ["Hf", 0.1692, 0.4592, 0.8628], ["O", 0.979, 0.1632, 0.8078], ["Ca", 0.9796, 0.2559, 0.4422], ["Ca", 0.8797, 0.157, 0.5599], ["O", 0.5712, 0.9859, 0.5364], ["O", 0.119, 0.0372, 0.6378], ["Ca", 0.2428, 0.2946, 0.521]]}, "definitions": "The barrier for holes is the channel's valence edge less the insulator's, and that for electrons is the insulator's conduction edge less the channel's. By our own rule, the glass's valence edge passes over one filled level for every 20 anions, which in oxides usually puts it 0.2 to 0.7 eV under the highest, and with nitrogen can put it further. Its conduction edge passes over up to as many empty levels that are spread over fewer than ten atoms.", "run_times": ["r²SCAN and HSE06 on the channel's crystal in our DFT code (8 atoms): 227 s on 16 vCPUs (AMD EPYC).", "melt, quench and vibrations of the glass with PET-MAD, 6 runs (110 atoms): 959 to 2,317 s each on 4 vCPUs (AMD EPYC, Intel Xeon).", "r²SCAN relaxation of the glass in our DFT code, 6 runs (110 atoms): 158 to 1,323 s each on 16 vCPUs (AMD EPYC, Intel Xeon).", "levels of the glass in our DFT code, once with HSE06 and twice with dielectric-dependent PBE0, 6 runs (110 atoms): 441 to 880 s each on 16 vCPUs (AMD EPYC, Intel Xeon).", "melt and quench of the insulator on the channel with PET-MAD, 10 runs (236 atoms): 836 to 1,448 s each on 16 vCPUs (AMD EPYC, Intel Xeon).", "r²SCAN relaxation of the stack in our DFT code, 10 runs (236 atoms): 307 to 1,165 s each on 16 vCPUs (AMD EPYC, Intel Xeon)."]}